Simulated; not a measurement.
{"formula": "BaRuO3", "space_group": "R-3m", "property": "the optical frequencies, with the atoms that move in each", "method": {"name": "lattice dynamics at Γ, starting from the crystal as relaxed in r²SCAN", "program": "our DFT code", "run_in": "r²SCAN", "as_run": ["Our DFT code calculated the vibrations at Γ from displacements in r²SCAN, for the relaxed crystal, in its magnetic order and averaged over that order's domains."], "in_general": "The harmonic frequencies at the zone centre of the primitive cell are calculated in the ground state's own method and magnetic order, for a metal or an insulator. They leave out the longitudinal shift, anharmonicity and the rest of the zone, so they can't show that a crystal is stable. Against 15 or more crystals' measurements, r²SCAN's and HSE06's highest frequency was typically 2 or 3% off, more if soft. Our DFT code gives the force constants, or VASP the forces on displaced atoms, from which our own scripts take them. The scripts impose the crystal's symmetry and the acoustic sum rule, and find the modes.", "caveats": ["The ground state's runs didn't search the filling of the open d or f shell, so a state of lower energy, perhaps with a gap, may have been missed."]}, "notes": ["Our DFT code calculated the vibrations at Γ from displacements in r²SCAN, for the relaxed crystal, in its magnetic order and averaged over that order's domains."], "structure": {"cell": {"a": 5.771, "c": 21.549}, "sites": [["Ba", "3a", 0, 0, 0], ["Ba", "6c", 0, 0, 0.218], ["Ru", "3b", 0, 0, 0.5], ["Ru", "6c", 0, 0, 0.3832], ["O", "9e", 0.5, 0, 0], ["O", "18h", 0.1563, 0.8437, 0.5584]], "relaxed_in": "r²SCAN", "starting_structure": "a calculated one from the Materials Project"}, "values": {"lowest_optical_vibration_at_Γ_in_cm⁻¹": 69, "highest_vibration_at_Γ_without_the_longitudinal_shift_in_cm⁻¹": 639}, "notes_on_the_results": {"notes": ["Optical vibrations at Γ in cm⁻¹, each with the element that has the largest share of its kinetic energy: 69 (×2, 49% O), 71 (63% Ba), 86 (88% Ba), 86 (99% Ba), 102 (×2, 98% Ba), 116 (×2, 65% Ba), 122 (×2, 55% Ba), 164 (100% O), 167 (82% Ru), 196 (100% O), 203 (×2, 58% Ru), 227 (×2, 57% Ru), 283 (84% Ru), 291 (×2, 72% O), 304 (100% O), 307 (×2, 90% O), 310 (88% O), 341 (×2, 91% O), 395 (×2, 100% O), 407 (×2, 94% O), 425 (79% O), 499 (86% O), 530 (×2, 87% O), 547 (×2, 78% O), 587 (87% O), 606 (×2, 98% O), 612 (95% O), 639 (98% O).", "Each element's frequency in cm⁻¹, if one of its atoms moved in every primitive cell, all in step, with the other atoms held, as a root mean square over sites and directions: Ba 93, Ru 276 and O 412. The root mean square of all the frequencies at Γ, with the three acoustic ones as zero, is 344 cm⁻¹."]}, "run_times": {"this_calculation": ["Our DFT code, r²SCAN finite-difference Γ-point phonons with their ground state (15 atoms, 486 k-points, spin-polarised): 47 min on 16 vCPUs (Intel Xeon)."]}}